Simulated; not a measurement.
{"formula": "Rb2PbCd2Te4", "space_group": "C2/m", "property": "spin–orbit splittings at the band edges", "method": {"name": "r²SCAN with spin–orbit coupling", "program": "dft", "known_error": "In our tests on 11 semiconductors with no atom heavier than tellurium, r²SCAN's split-off energies were typically 5% under the measured ones (in Carrier and Wei, arXiv:cond-mat/0403409), while its gaps are usually too narrow, and its spin splittings have had only one test against measurement (Sakano et al., arXiv:1205.3005)."}, "notes": ["The bands, and so the gap, were made self-consistent with spin–orbit coupling, with no atom moved.", "The crystal has an inversion, which with time reversal keeps every level twofold, so no band's spins are split.", "Coordinates of k are in the reciprocal axes of the conventional cell.", "The remaining notes are on the crystal's structure and ground state.", "Without spin–orbit coupling, the gap in r²SCAN+rVV10 of a compound of Pb, Bi or Po can be far wider than the real one, as it is in PbTe and Bi₂Te₃.", "With spin–orbit coupling a gap in r²SCAN+rVV10 is usually too narrow, so it needn't be nearer the real one than the gap without."], "values": {"r²SCAN_gap_without_the_coupling_eV": 1.5, "r²SCAN_gap_with_the_coupling_eV": 1.28, "valence_top_at": "near k = (0.25, 0.17, −0.5)", "conduction_bottom_at": "zone-boundary point k = (0, 0, 0.5)", "valence_spin_splitting_meV": 0, "valence_spin_splitting_coefficient_α_eV_Å": 0, "conduction_spin_splitting_meV": 0, "conduction_spin_splitting_coefficient_α_eV_Å": 0}, "structure": {"cell": {"a": 17.214, "b": 4.634, "c": 8.694, "beta": 109.51}, "sites": [["Rb", "4i", 0.1265, 0, 0.5526], ["Pb", "2a", 0, 0, 0], ["Cd", "4i", 0.3298, 0, 0.0208], ["Te", "4i", 0.2053, 0, 0.1896], ["Te", "4i", 0.4852, 0, 0.2523]], "relaxed_in": "r²SCAN+rVV10", "starting_structure": "a calculated one from the Alexandria database"}, "ground_state": {"method": "r²SCAN+rVV10", "program": "dft", "energy_above_hull_meV_per_atom": 0, "magnetic_order": "none"}, "notes_on_the_results": {"notes": ["Without the coupling, neither edge is a threefold level that lies clear of the other bands, so no split-off energy is given."]}, "run_times": {"this_property": ["r²SCAN single point, 2 runs (9 atoms): 12 s (36 k-points) and 33 s (135 k-points) on 4 vCPUs (Intel Xeon).", "r²SCAN single point with band energies, 3 runs (9 atoms, 36 k-points): from 28 s (bands at 34 k-points) to 42 s (bands at 65 k-points) on 4 vCPUs (Intel Xeon), summing to 1.7 min.", "r²SCAN+SOC single point with band energies (9 atoms, 36 k-points, with a search for the band edges over many further k-points): 13 s on 16 vCPUs (Intel Xeon).", "Together these used 13 vCPU-minutes."]}}